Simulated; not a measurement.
{"layers_of": "TiCp", "formula": "TiC5H5", "series": "Only the coverage changes.", "abbreviations": {"Cp": "cyclopentadienyl, C5H5"}, "face": "γ-TiAl(110)", "about": "Part of a network of reactions for the thermal atomic layer deposition of TiAl on itself. The slab was cut from the crystal at rev-vdW-DF2's lattice (a = 2.808, c = 4.064 Å), and is 8.4 Å thick, with its lowest 57% of atoms held and Al outermost. Its indices are those of the usual four-atom cell, whose a is √2 times that one. In rev-vdW-DF2 it had the lowest surface energy, by only 1 to 3%, of 8 endings of 5 low-index faces that aren't polar, each in its smallest cell, at chemical potentials midway between those of the film's equilibria with its two neighbouring solids. In rev-vdW-DF2's tests of this slab with Cl, CO and an adatom, a finer k-mesh than the energies' moved an energy of adsorption by up to 0.02 eV (1.3%), a wider cell (where the site was the same) by 0.02 eV (1.4%), and more held layers by 0.09 eV (6.0%), where the percentages are of those energies' mean size. The film is taken to be this form of the crystal, though it may grow in another, or be amorphous. The clean slab has no moment in rev-vdW-DF2, but r²SCAN+rVV10 has a magnetic state that is 5 meV an atom lower, which isn't used.", "method": "Plane-wave PAW DFT in our DFT code. rev-vdW-DF2 made the structures and vibrations, from starts that learned potentials proposed, and r²SCAN+rVV10, optB88-vdW and RPBE are single points on those structures. optB88-vdW is close kin to rev-vdW-DF2, so their agreement shows little. RPBE has no dispersion, so it binds large fragments too weakly, to the slab and to each other. A star marks what is adsorbed. Energies are electronic, with no zero-point energy unless they say so. PET-MAD ran with D3 dispersion. The slab is Al48Ti36, with its lowest 48 atoms held, in a cell of 1.37 nm² by 27.5 Å, with a dipole correction. Its k-mesh is 2×2 shifted for structures and 3×3 for energies, which are extrapolated from a Gaussian smearing of 0.2 eV. Each energy had a search for lower electronic states. rev-vdW-DF2's also tested for a magnet, and the other methods have spin only where it found one. Each layer is the lowest that was found with every copy whole and touching the slab, and with no atom of the slab over about 1.8 Å from its site. It has to repeat with the cell, so an order that doesn't fit is missed. Copies may not come within bonding distance, of about 1.25 single bonds, except by metal, Si or B atoms, or as bare P. Nothing here tests a layer against breaking up, or against a compound of the film. The cell holds only a few copies, and some counts can't pack evenly in it. So where the binding jumps, and by how much, depends on the cell as well as on the ligand. ", "known_errors": ["Against 9 binding energies of H, O and small molecules on Ru, Rh and Ir, derived from measurements, the mean absolute error was 0.33 eV (29% of the mean size) in rev-vdW-DF2, 0.49 (43%) in r²SCAN+rVV10, 0.33 (29%) in optB88-vdW and 0.29 (25%) in RPBE. In rev-vdW-DF2, all of them were too strong. RPBE's error is mostly that of NH₃ and two alkanes, which it binds too weakly or not at all. In rev-vdW-DF2, 7 differences between them of over 0.2 eV (0.61 on average) were 25% off, and 100% had the right sign. So rev-vdW-DF2 missed our pass mark (0.2 eV and 25%, with differences under 50% off and 85% right in sign). Trends between faces are barely tested. No measured case had a halogen, a precursor or a large ligand, or was on Mo or a compound.", "Against the 7 densest layers seen in vacuum on Ru and Rh, the mean absolute error was 0.10 of a layer (17% of the mean size) in rev-vdW-DF2, 0.14 (23%) in r²SCAN+rVV10, 0.10 (17%) in optB88-vdW and 0.08 (14%) in RPBE. Ours end where one more molecule binds by under 30 kT, partly at assumed temperatures, and Cl's and Br's were 56% and 31% too dense in rev-vdW-DF2, though slow sticking may limit the measured ones. Against 2 measured falls of binding with coverage on Ru, the mean absolute error was 0.18 eV (41% of the mean size) in rev-vdW-DF2, 0.15 (34%) in r²SCAN+rVV10, 0.18 (40%) in optB88-vdW and 0.07 (16%) in RPBE. So rev-vdW-DF2 met our pass mark (20% in the layers, and 0.2 eV and 50% in the falls). No measured case was of a large ligand, or on Mo or a compound.", "For 42 random fragments and faces, a search twice as long from another seed differed by 0.010 eV a copy on average over 216 counts (4% of their mean change with coverage), and 0.24 at worst, where no atom of the slab had moved by over 0.8 Å. Where one had, it was 0.037 eV a copy on average over 69 counts (11% of their mean change with coverage), and 0.23 at worst.", "In 54 random cases with no spin in the narrower cells, VASP's r²SCAN+rVV10 gave the changes in a copy's mean energy with coverage within 0.011 eV of this program's on average (2.4% of their mean size), and 0.05 eV at worst."], "search": "At each count the learned potential PET-MAD began 48 to 128 relaxations, of ordered and random arrangements and of changes to the lowest. Another learned potential also ranked the lowest, with short anneals. DFT relaxed up to 5 of each count, and a lower one may exist.", "reaction": "Ti(solid) + 5 CH4(g) → Ti(Cp)* + 7.5 H2(g)", "how_to_read": "A further copy's energy is the mean for those added since the row before. Structures have z from the clean slab's highest atom, and leave out H. Distances between copies leave out H.", "clean_face_in_rev-vdW-DF2": {"sides_Å": [[12.19, 0.0], [-4.06, 11.23]], "repeats_of_its_smallest_cell": 12, "work_function_eV": 4.29, "highest_atoms_Å": "Ti 6.10 0.00 -1.32; Ti 2.03 0.00 -1.32; Ti 10.16 0.00 -1.32; Ti 6.09 2.81 -1.32; Ti 2.03 2.81 -1.32; Ti 10.16 2.81 -1.32; Ti 6.09 5.62 -1.32; Ti 2.03 5.62 -1.32; Ti -2.03 5.62 -1.32; Ti 6.09 8.43 -1.32; Ti 2.03 8.43 -1.32; Ti -2.03 8.42 -1.32; Al 8.13 1.40 0.00; Al 4.06 1.40 0.00; Al 0.00 1.40 0.00; Al 8.13 4.21 0.00; Al 4.06 4.21 0.00; Al 0.00 4.21 0.00; Al 8.13 7.02 0.00; Al 4.06 7.02 0.00; Al 0.00 7.02 0.00; Al 8.13 9.83 0.00; Al 4.06 9.83 0.00; Al 0.00 9.83 0.00"}, "layers": [{"copies": 1, "per_nm²": 0.7, "each_further_copy_eV": {"rev-vdW-DF2": 3.79, "r²SCAN+rVV10": 4.36, "optB88-vdW": 3.73, "RPBE": 4.85, "range": "1.12 eV, 27% of their mean size (0.63 eV without RPBE)", "signs": "agree"}, "in_rev-vdW-DF2": {"copies_by_their_bonds": {"Ti to 4 Al and 1 Ti": 1}, "bonds_to_the_slab_Å": {"Ti–Al": "2.78 to 2.79", "Ti–Ti": "2.63"}, "mean_bader_charge_e": 0.46, "work_function_eV": 4.11, "moment_of_the_cell_μB": 0.78, "largest_move_of_a_slab_atom_Å": 0.11, "structure_Å": "Ti -2.04 2.80 1.20; C -1.76 1.63 3.24; C -0.87 2.73 3.28; C -1.64 3.92 3.25; C -3.02 3.55 3.19; C -3.09 2.13 3.19"}}, {"copies": 2, "per_nm²": 1.5, "each_further_copy_eV": {"rev-vdW-DF2": 3.71, "r²SCAN+rVV10": 4.29, "optB88-vdW": 3.63, "RPBE": 4.96, "range": "1.33 eV, 32% of their mean size (0.66 eV without RPBE)", "signs": "agree"}, "mean_of_all_copies_eV": {"rev-vdW-DF2": 3.75, "r²SCAN+rVV10": 4.33, "optB88-vdW": 3.68, "RPBE": 4.9}, "in_rev-vdW-DF2": {"copies_by_their_bonds": {"Ti to 4 Al and 1 Ti": 2}, "bonds_to_the_slab_Å": {"Ti–Al": "2.77 to 2.79", "Ti–Ti": "2.63"}, "to_the_nearest_other_copy_Å": "3.88", "mean_bader_charge_e": 0.44, "work_function_eV": 4.07, "moment_of_the_cell_μB": 0.0, "largest_move_of_a_slab_atom_Å": 0.12, "structure_Å": "Ti 2.02 8.43 1.20; C 2.15 9.81 3.14; C 3.17 8.82 3.25; C 2.54 7.55 3.31; C 1.13 7.75 3.24; C 0.89 9.16 3.13; Ti 2.04 2.82 1.20; C 1.68 3.77 3.32; C 3.05 3.40 3.22; C 3.10 1.97 3.11; C 1.77 1.48 3.15; C 0.89 2.59 3.28"}}, {"copies": 3, "per_nm²": 2.2, "each_further_copy_eV": {"rev-vdW-DF2": 3.76, "r²SCAN+rVV10": 4.31, "optB88-vdW": 3.7, "RPBE": 5.15, "range": "1.45 eV, 34% of their mean size (0.61 eV without RPBE)", "signs": "agree"}, "mean_of_all_copies_eV": {"rev-vdW-DF2": 3.75, "r²SCAN+rVV10": 4.32, "optB88-vdW": 3.69, "RPBE": 4.98}, "in_rev-vdW-DF2": {"copies_by_their_bonds": {"Ti to 4 Al and 1 Ti": 3}, "bonds_to_the_slab_Å": {"Ti–Al": "2.74 to 2.81", "Ti–Ti": "2.64 to 2.66"}, "to_the_nearest_other_copy_Å": "3.42 to 3.99", "mean_bader_charge_e": 0.4, "work_function_eV": 3.95, "moment_of_the_cell_μB": 0.64, "largest_move_of_a_slab_atom_Å": 0.16, "structure_Å": "Ti -2.04 11.23 1.20; C -1.39 10.20 3.20; C -2.82 10.23 3.17; C -3.23 11.59 3.23; C -2.07 12.40 3.29; C -0.93 11.55 3.28; Ti 6.06 5.65 1.25; C 6.06 4.89 3.46; C 4.70 4.94 3.03; C 4.36 6.32 2.81; C 5.51 7.10 3.10; C 6.55 6.23 3.50; Ti -1.98 5.60 1.25; C -1.47 4.05 3.04; C -0.30 4.80 2.75; C -0.57 6.17 3.04; C -1.91 6.26 3.49; C -2.46 4.94 3.49"}}, {"copies": 4, "per_nm²": 2.9, "each_further_copy_eV": {"rev-vdW-DF2": 3.65, "r²SCAN+rVV10": 4.21, "optB88-vdW": 3.56, "RPBE": 5.23, "range": "1.67 eV, 40% of their mean size (0.65 eV without RPBE)", "signs": "agree"}, "mean_of_all_copies_eV": {"rev-vdW-DF2": 3.72, "r²SCAN+rVV10": 4.29, "optB88-vdW": 3.66, "RPBE": 5.05}, "in_rev-vdW-DF2": {"copies_by_their_bonds": {"Ti to 4 Al and 1 Ti": 4}, "bonds_to_the_slab_Å": {"Ti–Al": "2.75 to 2.81", "Ti–Ti": "2.66"}, "to_the_nearest_other_copy_Å": "3.41 to 3.42", "mean_bader_charge_e": 0.39, "work_function_eV": 3.94, "moment_of_the_cell_μB": 0.0, "largest_move_of_a_slab_atom_Å": 0.16, "structure_Å": "Ti 1.99 8.44 1.26; C 1.32 9.72 3.19; C 2.43 8.92 3.53; C 2.05 7.55 3.41; C 0.69 7.51 2.99; C 0.24 8.86 2.85; Ti 10.12 2.82 1.26; C 9.44 4.08 3.20; C 10.56 3.29 3.53; C 10.19 1.92 3.40; C 8.82 1.87 2.99; C 8.36 3.22 2.86; Ti 2.08 2.80 1.26; C 2.76 1.51 3.19; C 1.64 2.30 3.53; C 2.00 3.67 3.41; C 3.36 3.73 3.00; C 3.83 2.39 2.86; Ti 6.14 8.42 1.26; C 7.89 7.97 2.85; C 7.43 9.31 3.01; C 6.07 9.27 3.42; C 5.69 7.90 3.52; C 6.81 7.10 3.17"}}, {"copies": 5, "per_nm²": 3.7, "each_further_copy_eV": {"rev-vdW-DF2": 5.71, "r²SCAN+rVV10": 6.28, "optB88-vdW": 5.69, "RPBE": 8.0, "range": "2.31 eV, 36% of their mean size (0.59 eV without RPBE)", "signs": "agree"}, "mean_of_all_copies_eV": {"rev-vdW-DF2": 4.12, "r²SCAN+rVV10": 4.69, "optB88-vdW": 4.06, "RPBE": 5.64}, "in_rev-vdW-DF2": {"copies_by_their_bonds": {"Ti to 4 Al and 1 Ti": 5}, "bonds_to_the_slab_Å": {"Ti–Al": "2.69 to 3.22", "Ti–Ti": "2.68 to 2.88"}, "to_the_nearest_other_copy_Å": "2.92 to 3.24", "contacts_of_bonding_length_between_copies": {"Ti–Ti": 1}, "mean_bader_charge_e": 0.33, "work_function_eV": 3.8, "moment_of_the_cell_μB": 1.86, "largest_move_of_a_slab_atom_Å": 0.13, "structure_Å": "Ti 2.06 0.07 1.28; C 2.14 1.67 2.99; C 0.78 1.52 2.58; C 0.35 0.21 2.94; C 1.44 -0.45 3.55; C 2.53 0.45 3.59; Ti 5.99 8.33 1.32; C 7.58 7.98 3.06; C 6.56 8.79 3.62; C 5.35 8.07 3.61; C 5.60 6.79 3.03; C 6.97 6.73 2.70; Ti 6.04 0.11 1.41; C 6.56 2.17 2.52; C 7.71 1.32 2.53; C 7.41 0.19 3.34; C 6.08 0.34 3.81; C 5.56 1.56 3.30; Ti 2.08 8.43 1.42; C 0.28 7.51 2.56; C 0.68 8.66 3.30; C 1.97 8.41 3.82; C 2.36 7.10 3.43; C 1.33 6.54 2.66; Ti -2.01 5.06 1.53; C -0.80 4.20 3.48; C -1.90 3.35 3.19; C -3.10 4.09 3.43; C -2.72 5.38 3.88; C -1.32 5.44 3.92"}}, {"copies": 6, "per_nm²": 4.4, "each_further_copy_eV": {"rev-vdW-DF2": 6.14, "r²SCAN+rVV10": 6.73, "optB88-vdW": 6.09, "RPBE": 8.39, "range": "2.30 eV, 34% of their mean size (0.64 eV without RPBE)", "signs": "agree"}, "mean_of_all_copies_eV": {"rev-vdW-DF2": 4.46, "r²SCAN+rVV10": 5.03, "optB88-vdW": 4.4, "RPBE": 6.09}, "in_rev-vdW-DF2": {"copies_by_their_bonds": {"Ti to 4 Al and 1 Ti": 5, "C to 1 Al; H to 1 Al; Ti to 4 Al and 1 Ti": 1}, "bonds_to_the_slab_Å": {"C–Al": "2.26", "H–Al": "2.00", "Ti–Al": "2.67 to 3.28", "Ti–Ti": "2.71 to 2.94"}, "to_the_nearest_other_copy_Å": "2.46 to 3.14", "contacts_of_bonding_length_between_copies": {"C–Ti": 2, "Ti–Ti": 2, "H–Ti": 1}, "mean_bader_charge_e": 0.3, "work_function_eV": 3.91, "moment_of_the_cell_μB": 0.88, "largest_move_of_a_slab_atom_Å": 0.15, "structure_Å": "Ti 6.21 6.09 1.51; C 6.60 5.91 3.95; C 5.21 5.94 3.79; C 4.85 7.16 3.18; C 6.04 7.91 2.99; C 7.12 7.14 3.46; Ti 1.95 2.79 1.59; C 1.78 4.14 3.65; C 2.34 4.85 2.57; C 3.57 4.17 2.21; C 3.76 3.08 3.13; C 2.67 3.10 4.02; Ti 1.92 11.15 1.33; C 2.83 11.38 3.53; C 3.37 10.20 2.96; C 2.29 9.29 2.75; C 1.10 9.92 3.18; C 1.44 11.21 3.66; Ti -2.05 5.61 1.43; C 0.29 6.84 4.40; C -0.79 6.70 5.30; C -1.99 6.83 4.59; C -1.67 7.02 3.21; C -0.23 7.06 3.12; Ti 10.22 2.98 1.44; C 9.51 1.87 3.45; C 8.56 2.84 3.04; C 9.19 4.13 3.14; C 10.51 3.94 3.61; C 10.70 2.55 3.78; Ti 10.19 11.16 1.28; C 10.26 11.37 3.60; C 9.19 12.13 3.02; C 8.21 11.19 2.57; C 8.74 9.89 2.75; C 9.99 10.01 3.41"}}, {"copies": 7, "per_nm²": 5.1, "each_further_copy_eV": {"rev-vdW-DF2": 7.11, "r²SCAN+rVV10": 7.87, "optB88-vdW": 7.16, "RPBE": 9.74, "range": "2.63 eV, 33% of their mean size (0.76 eV without RPBE)", "signs": "agree"}, "mean_of_all_copies_eV": {"rev-vdW-DF2": 4.84, "r²SCAN+rVV10": 5.44, "optB88-vdW": 4.79, "RPBE": 6.61}, "in_rev-vdW-DF2": {"copies_by_their_bonds": {"C to 1 Al; Ti to 4 Al and 1 Ti": 1, "Ti to 1 Al": 1, "Ti to 2 Al": 1, "C to 1 Al; Ti to 3 Al and 1 Ti": 1, "Ti to 2 Al and 1 Ti": 1, "C to 1 Al; H to 1 Al; Ti to 4 Al and 1 Ti": 1, "Ti to 4 Al and 1 Ti": 1}, "bonds_to_the_slab_Å": {"C–Al": "2.22 to 2.49", "H–Al": "2.01", "Ti–Al": "2.68 to 3.29", "Ti–Ti": "2.60 to 3.27"}, "to_the_nearest_other_copy_Å": "2.18 to 2.53", "contacts_of_bonding_length_between_copies": {"H–Ti": 5, "C–Ti": 10, "Ti–Ti": 6}, "mean_bader_charge_e": 0.05, "work_function_eV": 3.05, "moment_of_the_cell_μB": 0.61, "largest_move_of_a_slab_atom_Å": 0.24, "structure_Å": "Ti 2.10 11.13 1.19; C 2.59 9.65 2.95; C 2.41 10.45 4.21; C 3.21 11.63 3.98; C 3.96 11.54 2.82; C 3.73 10.25 2.18; Ti 4.55 -0.62 3.20; C 4.36 1.35 4.61; C 3.50 0.38 5.17; C 2.52 0.04 4.22; C 2.76 0.80 3.04; C 3.94 1.60 3.28; Ti 1.22 3.00 2.36; C -0.04 1.60 3.80; C 0.68 2.50 4.62; C 0.20 3.80 4.37; C -0.81 3.71 3.37; C -0.96 2.35 3.02; Ti 6.42 5.28 1.77; C 8.18 3.91 2.40; C 8.30 5.04 3.27; C 7.18 5.07 4.11; C 6.33 3.99 3.77; C 6.93 3.27 2.72; Ti 1.11 8.32 1.94; C -0.90 8.41 3.11; C 0.11 8.41 4.14; C 0.89 7.23 4.00; C 0.39 6.48 2.90; C -0.77 7.17 2.40; Ti 1.96 5.56 1.38; C 3.01 4.61 3.15; C 3.32 5.36 4.38; C 4.23 6.34 4.16; C 4.70 6.38 2.75; C 3.98 5.15 2.13; Ti 6.31 8.06 1.78; C 8.07 8.30 3.42; C 6.87 8.27 4.15; C 6.07 9.38 3.79; C 6.79 10.12 2.81; C 8.04 9.47 2.60"}}, {"copies": 8, "per_nm²": 5.8, "each_further_copy_eV": {"rev-vdW-DF2": 8.32, "r²SCAN+rVV10": 8.93, "optB88-vdW": 8.24, "RPBE": 10.32, "range": "2.08 eV, 23% of their mean size (0.69 eV without RPBE)", "signs": "agree"}, "mean_of_all_copies_eV": {"rev-vdW-DF2": 5.27, "r²SCAN+rVV10": 5.87, "optB88-vdW": 5.22, "RPBE": 7.08}, "in_rev-vdW-DF2": {"copies_by_their_bonds": {"Ti to 4 Al and 1 Ti": 4, "Ti to 2 Al": 2, "Ti to 3 Al and 1 Ti": 2}, "bonds_to_the_slab_Å": {"Ti–Al": "2.70 to 3.18", "Ti–Ti": "2.78 to 3.24"}, "to_the_nearest_other_copy_Å": "2.21 to 2.54", "contacts_of_bonding_length_between_copies": {"H–Ti": 4, "Ti–Ti": 6, "C–Ti": 6}, "mean_bader_charge_e": 0.22, "work_function_eV": 3.9, "largest_move_of_a_slab_atom_Å": 0.21, "structure_Å": "Ti 2.18 8.62 1.57; C 3.45 7.32 2.94; C 2.63 6.47 2.13; C 1.27 6.66 2.48; C 1.25 7.53 3.61; C 2.57 7.89 3.91; Ti 10.30 3.00 1.57; C 11.57 1.71 2.94; C 10.76 0.86 2.13; C 9.40 1.04 2.48; C 9.37 1.91 3.61; C 10.70 2.28 3.91; Ti 5.97 5.47 1.35; C 4.89 4.88 3.52; C 6.29 4.93 3.73; C 6.90 4.00 2.83; C 5.86 3.38 2.07; C 4.63 3.94 2.50; Ti -2.15 11.08 1.35; C -3.24 10.50 3.52; C -1.84 10.55 3.73; C -1.23 9.61 2.83; C -2.26 9.00 2.07; C -3.50 9.56 2.50; Ti 8.48 5.52 2.54; C 9.55 4.82 4.57; C 9.02 6.06 4.95; C 9.55 7.06 4.12; C 10.45 6.44 3.22; C 10.45 5.03 3.47; Ti 4.41 -0.10 2.54; C 5.49 -0.80 4.57; C 4.96 0.44 4.95; C 5.49 1.44 4.11; C 6.39 0.82 3.21; C 6.39 -0.59 3.46; Ti 5.58 8.16 1.86; C 5.71 7.76 5.43; C 4.98 8.82 5.99; C 5.03 9.92 5.11; C 5.82 9.56 3.99; C 6.25 8.21 4.19; Ti 1.52 2.55 1.85; C 0.97 4.30 5.10; C 1.76 3.94 3.99; C 2.20 2.60 4.19; C 1.65 2.15 5.42; C 0.92 3.20 5.99"}}], "denser_layers": "The search stopped once further copies bound over 3.5 eV more weakly than a lone one on PET-MAD. Beyond 7 in the cell further copies bind over 3.5 eV more weakly than a lone one in rev-vdW-DF2, so those rows are forced packings. A real layer may saturate well before that.", "lower_structures": ["In rev-vdW-DF2, with 7 in the cell, a start in which a copy rose out of contact with the slab ended 0.89 eV a cell lower, so that layer is at best metastable.", "In rev-vdW-DF2, with 8 in the cell, a start in which a copy rose out of contact with the slab ended 3.90 eV a cell lower, so that layer is at best metastable."], "whether_the_methods_agree_on_further_copies": {"margin_eV": 0.05, "on_each_member's_sign": {"agree": 8, "disagree": 0}, "on_each_pair's_order": {"agree": 22, "disagree": 5, "too_close_to_tell": 1}}, "doubts": ["Some of these results are doubtful; see the notes after them."], "notes_on_the_results": {"doubts": ["The layer of 1 has a moment, but r²SCAN+rVV10 would make the whole slab a magnet. So that method ran without spin, and its energy includes rev-vdW-DF2's change with spin, of -0.03 eV.", "The layer of 2 has a moment, but r²SCAN+rVV10 would make the whole slab a magnet. So that method ran without spin, and its energy includes rev-vdW-DF2's change with spin, of -0.03 eV.", "The layer of 2 had the program's warning on its electronic state: changed order.", "The layer of 3 has a moment, but r²SCAN+rVV10 would make the whole slab a magnet. So that method ran without spin, and its energy includes rev-vdW-DF2's change with spin, of -0.02 eV.", "The layer of 4 has a moment, but r²SCAN+rVV10 would make the whole slab a magnet. So that method ran without spin, and its energy includes rev-vdW-DF2's change with spin, of -0.00 eV.", "The layer of 5 has a moment, but r²SCAN+rVV10 would make the whole slab a magnet. So that method ran without spin, and its energy includes rev-vdW-DF2's change with spin, of -0.13 eV.", "The layer of 6 has a moment, but r²SCAN+rVV10 would make the whole slab a magnet. So that method ran without spin, and its energy includes rev-vdW-DF2's change with spin, of -0.05 eV.", "The layer of 7 has a moment, but r²SCAN+rVV10 would make the whole slab a magnet. So that method ran without spin, and its energy includes rev-vdW-DF2's change with spin, of -0.01 eV."]}, "run_times": ["a search for a fragment's layers with the learned potential PET-MAD (183 atoms): 7,610 s on 16 vCPUs (AMD EPYC).", "anneals by molecular dynamics, and relaxations with a learned potential, and not DFT, 8 runs (95 to 172 atoms): 108 to 145 s each on one shared H100.", "relaxations with a learned potential, and not DFT, 8 runs (95 to 172 atoms): 2 to 4 s each on one shared H100.", "rev-vdW-DF2 relaxation of a slab in our DFT code, 34 runs (84 to 172 atoms): 24 to 2,526 s each on 16 vCPUs (AMD EPYC, Intel Xeon).", "rev-vdW-DF2 single point on a slab in our DFT code, with a search for lower electronic states, 11 runs (84 to 172 atoms): 22 to 3,064 s each on 16 vCPUs (AMD EPYC, Intel Xeon).", "r²SCAN+rVV10 single point on a slab in our DFT code, with a search for lower electronic states, 9 runs (84 to 172 atoms): 122 to 646 s each on 16 vCPUs (AMD EPYC, Intel Xeon).", "optB88-vdW single point on a slab in our DFT code, with a search for lower electronic states, 3 runs (84 to 172 atoms): 37 to 242 s each on 16 vCPUs (AMD EPYC).", "RPBE single point on a slab in our DFT code, with a search for lower electronic states, 3 runs (84 to 172 atoms): 27 to 1,724 s each on 16 vCPUs (AMD EPYC, Intel Xeon).", "rev-vdW-DF2 single point on a slab in our DFT code, with a search for lower electronic states, 6 runs (106 to 161 atoms): 329 to 841 s each on 32 vCPUs (AMD EPYC, Intel Xeon).", "optB88-vdW single point on a slab in our DFT code, with a search for lower electronic states, 6 runs (106 to 161 atoms): 237 to 812 s each on 32 vCPUs (AMD EPYC, Intel Xeon).", "RPBE single point on a slab in our DFT code, with a search for lower electronic states, 6 runs (106 to 161 atoms): 213 to 753 s each on 32 vCPUs (AMD EPYC, Intel Xeon)."]}